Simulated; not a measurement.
{"formula": "TlCoHfS3", "space_group": "P2_1/m", "property": "band gap", "method": {"name": "HSE06, without phonons or spin–orbit coupling, but for the values that name the coupling", "program": "dft", "known_error": "In our tests on 44 magnetic insulators of 3d metals, HSE06 missed the measured gap, mostly an edge of absorption, by 0.7 eV on average, and was usually too wide."}, "notes": ["Whether the gap is direct is judged in the zone of the magnetic cell, which is twice as large as the crystal's primitive cell and folds its bands.", "HSE06 can open a false gap in a magnetic chalcogenide, pnictide or intermetallic compound of V, Cr, Fe, Co or Ni that is really a metal, or make a real gap far too wide: in one of our tests three times the measured one.", "That is with the moments along c, and is only an estimate, since a magnet's band edges may be other states in the two methods.", "The remaining notes are on the crystal's structure and ground state.", "r²SCAN's large moments can open a gap in a chalcogenide or pnictide of Fe, Co or Ni that is really a metal, as FeSe is, though a real gap may also be over twice as wide.", "r²SCAN can choose the wrong magnetic order, or give one to a crystal that really has none.", "r²SCAN puts the magnetic metals Cr, Fe and Co too low in energy beside many of their compounds, so this crystal's energy above the hull may be too high."], "caution": "The crystal's structure or ground state is in some doubt; see the notes after the results.", "values": {"band_gap_eV": 1.33, "gap_type": "indirect", "least_direct_gap_eV": 1.41, "band_gap_with_spin_orbit_eV": 1.32}, "structure": {"cell": {"a": 8.492, "b": 3.664, "c": 9.295, "beta": 112.36}, "sites": [["Tl", "2e", 0.2329, 0.25, 0.2512], ["Co", "2e", 0.0768, 0.25, 0.6078], ["Hf", "2e", 0.6905, 0.25, 0.1632], ["S", "2e", 0.1146, 0.25, 0.8646], ["S", "2e", 0.5325, 0.25, 0.8581], ["S", "2e", 0.7861, 0.25, 0.4511]], "relaxed_in": "r²SCAN", "starting_structure": "a calculated one from the Alexandria database"}, "ground_state": {"method": "r²SCAN", "program": "dft", "energy_above_hull_meV_per_atom": 4, "band_gap_eV": 0.78, "band_gap_with_spin_orbit_eV": 0.77, "magnetic_order": "antiferromagnetic"}, "notes_on_the_results": {"notes": ["The gap with spin–orbit coupling is HSE06's, less the 0.01 eV that the coupling takes from the gap in r²SCAN on this structure.", "The remaining notes are on the crystal's structure and ground state.", "Against the structure on which the magnetic orders were first compared, the lowest one's relaxation strains the crystal by up to 1.4% and shifts atoms by up to 0.10 Å."]}, "run_times": {"this_property": ["HSE06 single point with band energies (24 atoms, 18 k-points, bands at 8 k-points, spin-polarised): 2.1 min on 32 vCPUs (Intel Xeon)."]}}